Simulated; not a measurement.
{"film": "amorphous In–Ga oxide (In:Ga = 1:2)", "defect": "an oxygen vacancy", "method": "Plane-wave PAW DFT in VASP 6.6.1, with the potentials In_d, Ga_d_GW, Zn, O and H, at 450 eV, in a periodic amorphous cell of about 72 metal atoms, made self-consistent at the one k-point (¼, ¼, ¼). Each run begins with a rough one in PBEsol, which in a charged cell gives a BRMIX warning, as it starts from neutral atoms. Every run is a single point at a structure that r²SCAN relaxed in our DFT code, in a cell that a learned potential had quenched. A defect's structure is a minimum from a search about one site. It needn't be the lowest there, nor its charge the stable one. The cell has one defect for about 100 O, and a uniform background cancels any charge. Its O are matched to the perfect film's by the least movement, which also names any vacant site, and a distance from the defect is from the nearest of that site and its H. r²SCAN and LAK are meta-GGAs, and HSE06 is a screened hybrid. A shift is a core electron's binding energy, as XPS sees it, less its element's mean in the perfect cell. An initial-state shift has no hole, and is that of the depth of r²SCAN's 1s level, for the metals too. A shift with the hole comes from the cost in total energy of taking an electron from one atom's O 1s, In 3d, Ga 2p or Zn 2p shell and out of the cell, while the valence electrons relax, without spin, and the atoms and the other core electrons are held. That cost less the 1s level's depth is set against its mean over eight O, or two atoms of that metal, drawn at random from the perfect cell, and the difference is added to the initial-state shift. A defect's cell is aligned with the perfect one on the levels of the half of the atoms that lie furthest from the defect. The atoms described are any hydroxyl's O, the nearest metal to any H on metal and, where electrons are trapped, the nearby metal or pair of metals whose spheres gain most s electrons in r²SCAN. Beside an H, those must also match the metals that hold the electrons in our DFT code. If that leaves no O or no metal, the most changed one is added, which is that within 4 Å whose 1s level the defect moves most, up or down. In, Ga and Zn count as bonded to O within 2.65, 2.35 and 2.5 Å, and to H within 2.45, 2.2 and 2.25, and H to O within 1.3.", "film's_making": "The film is modelled by 8 cubic, periodic and stoichiometric cells of 180 atoms, with no surface and no hydrogen of their own. A learned potential cooled each from a melt, at 10 K/ps from 1,900 to 700 K, at no pressure. r²SCAN relaxed the cells to zero pressure, though a cube keeps a shear stress of about 1 GPa, and aged them: it put a vacancy (neutral, and +2) or a proton at each O, or a hydride beside each metal atom, relaxed, undid that and relaxed again, and kept any form that was over 0.04 eV lower with no O–O or metal–metal bond. A wider search can still find lower ones. A sputtered or ALD film isn't made so, and its structure may differ.", "known_errors": "An initial-state shift can have the wrong sign beside a defect: in our first 450 or so defects, r²SCAN's hole added 0.4 to 1.0 eV at a hydroxyl, and took 0.3 to 1.0 eV from a metal with trapped electrons, 0.2 ± 0.1 from a hydride's metal and 0.1 ± 0.2 from an O beside a vacancy. Beside a charged defect that was alone, with no free carriers, the shifts would be roughly 0.2 eV higher for each positive charge and lower for each negative one, which can be 100% of them, and that isn't added. The few drawn atoms leave the zero of the shifts with a hole unsure by about 0.04 eV, or 8% of a shift of 0.5 eV. In five defects' cells, a cutoff of 600 eV or four k-points moved r²SCAN's shifts by at most 0.01 eV, or 2% of their mean size. Between gases, such shifts were within about 5% of those of PySCF with all electrons, though each metal had only two or three gases. No larger cell was tried, and no second code has repeated a film.", "lab_check": "Against hydroxyls' measured O 1s shifts in eight crystalline hydroxides and oxyhydroxides, r²SCAN's were 14% (0.16 eV) off on average, mostly too small, which passes our bar of 25%. LAK's and HSE06's were 12% off. In amorphous InGaZnO₄, ZnGa₂O₄ and ZnAl₂O₄, seven separations of O 1s from a metal's line, less the same in that metal's own oxide, were 92% (0.23 eV) off in r²SCAN, which misses that bar, though the sources themselves scatter by 0.1 to 0.3 eV. The shifts of metal–metal bonds in GaSe and InSe had the right sign and were 33% too small, but are too few for a test. No shift at a vacancy or a hydride was checked.", "series": "XPS shifts: oxygen vacancies in amorphous In–Ga oxide (In:Ga = 1:2)", "cell": {"name": "cell 3, site 88", "atoms_with_no_defect": "In24 Ga48 O108", "side_Å": 12.97, "film's_density_g/cm³": 5.82}, "charge": "0", "metals_about_the_vacant_site_in_the_perfect_film": "In3Ga", "atoms_within_4_Å_of_the_defect_or_described_below,_by_their_numbers_in_this_cell,_xyz_in_Å": "the vacant site: 0.00 0.00 0.00; In 5: 0.62 0.64 1.39; Ga 46: -1.61 -0.67 1.18; O 176: -0.72 -0.07 -2.11; In 17: -1.03 1.75 -1.11; In 0: 1.82 -1.13 -1.16; O 73: 2.37 -0.30 0.62; O 81: 0.47 2.54 0.35; O 134: -2.67 0.69 0.09; O 115: -1.92 -2.00 -0.11; Ga 41: -1.50 -1.74 -1.86; O 140: 1.38 -2.88 0.09; O 76: -0.90 1.95 2.56; O 124: 2.58 1.68 -1.32; O 159: -0.24 -1.78 2.84; O 151: 0.24 -2.54 -2.22; O 161: 0.42 2.77 -2.30; O 88: 1.76 -0.30 -3.16; O 110: 1.49 0.72 3.29; Ga 64: 0.03 -0.01 -3.83; Ga 60: 1.65 3.34 -0.96; O 174: -2.08 3.30 -0.01; Ga 34: -0.87 3.54 1.56; O 118: -2.78 -1.31 2.55; In 16: 1.15 -3.12 2.22", "atoms": [{"line": "O 1s of atom 176", "is": "the most changed O within 4 Å", "neighbours_(and_how_many_O_each_metal_has)": "Ga at 1.86 Å (4 O), Ga at 1.88 Å (4 O), In at 2.10 Å (6 O)", "from_the_defect_Å": 2.23, "in_the_perfect_film": "Ga at 1.84 Å (4 O), Ga at 1.84 Å (4 O), In at 2.14 Å (7 O)", "moved_from_there_Å": 0.59, "initial-state_shift_in_r²SCAN_eV": 0.57, "of_which_the_change_from_the_perfect_film_eV": 0.68, "shift_with_the_hole_eV": {"r²SCAN": 0.61, "LAK": 0.62, "HSE06": 0.63}}, {"line": "Ga 2p of atom 46", "is": "a metal with a share of the trapped electrons", "neighbours": "O at 1.89, 1.91 and 2.04 Å; nearest metal In at 2.59 Å", "from_the_defect_Å": 2.1, "in_the_perfect_film": "O at 1.90, 1.98, 1.99, 2.00 and 2.00 Å; nearest metal Ga at 3.22 Å", "moved_from_there_Å": 0.17, "s_electrons_gained_in_r²SCAN": 0.15, "initial-state_shift_in_r²SCAN_eV": 0.3, "of_which_the_change_from_the_perfect_film_eV": -0.04, "shift_with_the_hole_eV": {"r²SCAN": -0.2, "LAK": -0.24, "HSE06": -0.23}}, {"line": "In 3d of atom 5", "is": "a metal with a share of the trapped electrons", "neighbours": "O at 2.09, 2.13, 2.17 and 2.32 Å; nearest metal Ga at 2.59 Å", "from_the_defect_Å": 1.65, "in_the_perfect_film": "O at 2.07, 2.07, 2.08, 2.13 and 2.28 Å; nearest metal Ga at 3.06 Å", "moved_from_there_Å": 0.79, "s_electrons_gained_in_r²SCAN": 0.11, "initial-state_shift_in_r²SCAN_eV": 0.09, "of_which_the_change_from_the_perfect_film_eV": 0.2, "shift_with_the_hole_eV": {"r²SCAN": -0.36, "LAK": -0.41, "HSE06": -0.39}}], "other_atoms_within_4_Å": {"columns": "the atom (and its neighbours), its distance from the defect in Å, its initial-state shift in r²SCAN, and the change in that from the perfect film, in eV", "rows": ["In 17 (6 O, was 7 O) 2.32 0.22 0.23", "In 0 (5 O, was 6 O) 2.44 0.84 0.51", "O 73 (In2Ga) 2.47 -0.04 0.38", "O 81 (In2Ga2) 2.60 -0.02 0.28", "O 134 (InGa3) 2.75 0.48 0.26", "O 115 (InGa2) 2.78 0.38 0.16", "Ga 41 (4 O) 2.95 0.25 0.14", "O 140 (In2Ga) 3.19 0.07 0.12", "O 76 (InGa2) 3.34 -0.39 -0.17", "O 124 (InGa2) 3.34 -0.45 0.05", "O 159 (In2Ga) 3.36 0.19 0.14", "O 151 (InGa3) 3.38 1.17 0.11", "O 161 (In2Ga) 3.62 -0.74 0.06", "O 88 (InGa2) 3.63 0.67 0.24", "O 110 (In3Ga) 3.68 -0.07 0.17", "Ga 64 (4 O) 3.83 0.26 0.25", "Ga 60 (5 O) 3.85 -0.14 0.17", "O 174 (InGa3) 3.90 0.51 0.21", "Ga 34 (5 O) 3.96 -0.24 -0.08", "O 118 (Ga3) 3.99 0.38 -0.05", "In 16 (6 O) 4.00 0.25 0.06"]}, "initial-state_shifts_in_r²SCAN_of_the_cell's_107_O": {"mean_change_from_the_perfect_film_of_the_15_within_4_Å_eV": 0.18, "greatest_eV": {"here": 1.17, "at_the_same_sites_in_the_perfect_film": 1.06}, "number_over_+0.8_eV": {"here": 2, "at_the_same_sites_in_the_perfect_film": 1}}, "mean_seconds_for_one_hole_on_16_vCPUs,_with_the_last_two_starting_from_r²SCAN's_orbitals": {"the start in PBEsol": 294, "r²SCAN": 481, "LAK": 562, "HSE06": 3221}, "run_times": ["r²SCAN ground state, with core levels and field gradients, in VASP, 2 runs (179 to 180 atoms): 655 to 1,068 s each on 16 vCPUs (AMD EPYC, Intel Xeon).", "single points with a core hole in r²SCAN, then LAK, then HSE06, in VASP, 3 runs (179 atoms): 4,060 to 4,889 s each on 16 vCPUs (AMD EPYC, Intel Xeon).", "LAK ground state, with core levels and field gradients, in VASP (179 atoms): 823 s on 16 vCPUs (Intel Xeon).", "HSE06 ground state, with core levels and field gradients, in VASP (179 atoms): 4,053 s on 16 vCPUs (AMD EPYC)."]}